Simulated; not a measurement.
{"formula": "TaPd9Al2", "space_group": "P4/mmm", "property": "Bader charges", "method": {"name": "r²SCAN, with Bader's analysis of the density", "program": "our DFT code", "known_error": "In our tests on over 100 crystals, our DFT code's and VASP's mean charges of an element differed by 0.01 e in the median, and by about 0.3 e at most, in perchlorates, where our DFT code's match a calculation with all the electrons."}, "notes": ["Sites are numbered by element in the order of the structure's list, and are given only where an element's atoms differ by 0.05 e or more.", "A Bader charge is not an oxidation state: in a salt it's usually smaller, and in an alloy it also counts how the atoms share the space.", "Our own script averages the atoms' charges, and gives any maximum of the density on a bond between two like atoms of a non-metal or metalloid to those atoms.", "Electrons between the atoms, as in an electride, count as an atom's unless the density has a maximum there.", "The values leave out spin–orbit coupling."], "values": {"mean_charges_e": {"Ta": 1.64, "Pd": -0.55, "Al": 1.66}, "charges_of_unlike_sites_e": {"Pd1": -0.48, "Pd2": -0.68, "Pd3": -0.59, "Pd4": -0.48}, "mean_basin_volumes_Å3": {"Ta": 12.6, "Pd": 16.5, "Al": 7.8}}, "structure": {"cell": {"a": 3.898, "c": 11.655}, "sites": [["Ta", "1a", 0, 0, 0], ["Pd", "1c", 0.5, 0.5, 0], ["Pd", "2e", 0, 0.5, 0.5], ["Pd", "2h", 0.5, 0.5, 0.333], ["Pd", "4i", 0, 0.5, 0.1658], ["Al", "2g", 0, 0, 0.3417]], "relaxed_in": "r²SCAN", "starting_structure": "a calculated one from the Alexandria database"}, "ground_state": {"method": "r²SCAN", "program": "our DFT code", "energy_above_hull_meV_per_atom": 8, "magnetic_order": "none"}, "run_times": {"this_property": ["Our DFT code, r²SCAN single point with Bader charges (12 atoms, 486 k-points): 30 s on 4 vCPUs (AMD EPYC)."]}}